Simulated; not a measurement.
{"formula": "TbRh2Ge2", "space_group": "I4/mmm", "property": "Bader charges", "method": {"name": "r²SCAN, with Bader's analysis of the density", "program": "our DFT code", "known_error": "In our tests on ten compounds of lanthanides with 4f in the core, our DFT code's charge on the lanthanide was 0.03 to 0.08 e higher than VASP's, and no other element's differed by more."}, "notes": ["A Bader charge is not an oxidation state: in a salt it's usually smaller, and in an alloy it also counts how the atoms share the space.", "Our own script averages the atoms' charges, and gives any maximum of the density on a bond between two like atoms of a non-metal or metalloid to those atoms.", "Electrons between the atoms, as in an electride, count as an atom's unless the density has a maximum there.", "The remaining notes are on the crystal's structure and ground state.", "Tb is calculated as trivalent, with its 4f electrons held in the core, so their moment and levels are left out. Its PAW file is pslibrary's, regenerated with an added f projector that was set by agreement with VASP."], "caution": "The crystal's structure or ground state is in some doubt; see the notes after the results.", "structure": {"cell": {"a": 4.109, "c": 10.305}, "sites": [["Tb", "2a", 0, 0, 0], ["Rh", "4d", 0, 0.5, 0.25], ["Ge", "4e", 0, 0, 0.3779]], "relaxed_in": "r²SCAN", "starting_structure": "a measured one from the Crystallography Open Database"}, "values": {"mean_charges_e": {"Tb": 1.66, "Rh": -0.68, "Ge": -0.16}, "mean_basin_volumes_Å3": {"Tb": 17.0, "Rh": 18.4, "Ge": 16.6}}, "ground_state": {"method": "r²SCAN", "program": "our DFT code", "energy_above_hull_meV_per_atom": 0, "magnetic_order_without_4f_moments": "none"}, "notes_on_the_results": {"notes": ["The remaining notes are on the crystal's structure and ground state.", "Learned potentials relaxed some other structures of this formula and put them higher, and DFT didn't calculate them, so one may still be lower."]}, "run_times": {"this_property": ["Our DFT code, r²SCAN single point with Bader charges (5 atoms, 972 k-points): 17 s on 4 vCPUs (AMD EPYC)."]}}